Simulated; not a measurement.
{"formula": "C7H7ClN2", "space_group": "P-1", "property": "band gap", "method": {"name": "HSE06, without phonons or spin–orbit coupling, but for the values that name the coupling", "program": "dft", "known_error": "In our tests on crystals of molecules or rare-gas atoms, HSE06's gap was 2 to 4.6 eV narrower than our G₀W₀'s and 3.8 narrower than one measured band gap, though 0.3 above one edge of absorption."}, "notes": ["HSE06's band edges were sought on its k-mesh, at points where the ground state's bands lie at or near their edges, and where its own levels pointed to a narrower gap. So a place that symmetry doesn't fix is usually taken from those bands, and is only rough.", "Coordinates of k are in the reciprocal axes of the conventional cell."], "values": {"band_gap_eV": 4.47, "gap_type": "indirect", "valence_top_at": "near k = (0.5, −0.14, 0.23)", "conduction_bottom_at": "zone-boundary point k = (0, 0.5, 0)", "least_direct_gap_eV": 4.63, "least_direct_gap_at": "zone-boundary point k = (−0.5, 0.5, 0.5)", "band_gap_with_spin_orbit_eV": 4.47}, "structure": {"cell": {"a": 4.579, "b": 5.917, "c": 13.069, "alpha": 94.09, "beta": 97.86, "gamma": 98.8}, "sites": [["C", "2i", 0.0497, 0.2619, 0.2008], ["C", "2i", 0.0618, 0.1238, 0.3688], ["C", "2i", 0.1116, 0.7171, 0.6028], ["C", "2i", 0.1193, 0.5737, 0.7732], ["C", "2i", 0.1419, 0.1109, 0.2701], ["C", "2i", 0.2006, 0.5656, 0.6739], ["C", "2i", 0.3746, 0.4015, 0.642], ["H", "2i", -0.0464, 0.2312, 0.0396], ["H", "2i", 0.2606, 0.1216, 0.0867], ["H", "2i", 0.1391, 0.0086, 0.4231], ["H", "2i", 0.1821, 0.7086, 0.527], ["H", "2i", 0.1849, 0.4531, 0.8273], ["H", "2i", 0.2767, -0.0145, 0.2477], ["H", "2i", 0.2675, 0.4094, 0.087], ["N", "2i", 0.1403, 0.2531, 0.0982], ["N", "2i", 0.4857, 0.7293, 0.3879], ["Cl", "2i", 0.4055, 0.7662, 0.075]], "relaxed_in": "r²SCAN+rVV10", "starting_structure": "a measured one from the Crystallography Open Database"}, "ground_state": {"method": "r²SCAN+rVV10", "program": "dft", "energy_above_hull_meV_per_atom": 226, "band_gap_eV": 3.68, "magnetic_order": "none"}, "notes_on_the_results": {"notes": ["Spin–orbit coupling doesn't change the gap in r²SCAN on this structure, and so is taken not to change HSE06's.", "The remaining notes are on the crystal's structure and ground state.", "Its volume ends 6% smaller than in the measured structure from which it began. The calculation leaves out thermal and zero-point expansion."]}, "run_times": {"this_property": ["HSE06 single point with band energies (34 atoms, 16 k-points, bands at 8 k-points): 23 s on 16 vCPUs (Intel Xeon).", "r²SCAN single point, 2 runs (34 atoms): 7 s (30 k-points) and 18 s (128 k-points) on 16 vCPUs (Intel Xeon).", "r²SCAN single point with band energies, 3 runs (34 atoms, 30 k-points): from 4 s (bands at 30 k-points) to 22 s (bands at 128 k-points) on 16 vCPUs, summing to 41 s.", "r²SCAN+SOC single point with band energies (34 atoms, 30 k-points, with a search for the band edges over many further k-points): 21 s on 16 vCPUs (Intel Xeon).", "Together these used 29 vCPU-minutes.", "Of these, the runs added for a study of the band edges with spin–orbit coupling (methods run: r²SCAN, r²SCAN+SOC) used 23 vCPU-minutes.", "A calculation may also rest on runs that weren't added for it."]}}